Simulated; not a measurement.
{"formula": "Mg2In3Sn2", "space_group": "P-1", "property": "orbital make-up of the electronic states", "method": {"name": "r²SCAN, with Löwdin's projections of the states", "program": "our DFT code", "known_error": "In our tests on 61 crystals, our DFT code and VASP agreed within 0.05 eV on a centre and 1 point on a share nine times in ten, but another choice of orbitals often changes a share by 10 to 60% of itself, and typically moves a centre by 0.1 eV, or by 0.3 for an early metal's d and 0.7 for a metal's p."}, "notes": ["Our DFT code projects the states on free atoms' orbitals, made orthogonal by Löwdin's method, and our own script averages over energy, so counts and shares are approximate.", "A shell's centre is the mean energy of the middle 80% of its filled states, over all its element's atoms, and its marks are the means around their 10% and 90% points. Its count includes its share of the bonds, so a formally empty shell has one too.", "Energies are from the Fermi level, and states are counted down to −17 eV. A shell may have gaps between its marks, so its centre is a mean and needn't be a level. Weight in a distant band can pull a mark far out, and the centre too.", "Densities of states are of both spins, and are converged to about 5%, except beside narrow peaks and in dips. Those at the Fermi level are averaged over about 0.1 eV, so beside a steep edge they take in its tail.", "The rest of the states lies in shells that aren't named, such as most elements' outer s, or in no orbital, as between the atoms. Most metals' empty p shells aren't projected on, so their neighbours' counts and shares take in part of that weight.", "These states are calculated without spin–orbit coupling, which would split In 5p and Sn 5p.", "The remaining notes are on the crystal's structure and ground state.", "r²SCAN puts grey tin, the reference for Sn, about 0.1 eV per atom too far below white tin, the metal (against the real difference in Mehl et al., arXiv:2010.07168). So a metal's formation energy can be about 0.1 eV too high for each Sn atom, as our fit to measured intermetallics also finds, with a wide scatter. That changes its energy above the hull only where elemental Sn is a competing phase."], "values": {"filled_shells": {"In 5s": {"electrons_per_atom": 1.4, "centre_eV": -4.86, "lower_mark_eV": -8.6, "upper_mark_eV": -1.0}, "In 5p": {"electrons_per_atom": 2.1, "centre_eV": -3.6, "lower_mark_eV": -8.3, "upper_mark_eV": -0.6}, "Sn 5s": {"electrons_per_atom": 1.6, "centre_eV": -6.74, "lower_mark_eV": -9.6, "upper_mark_eV": -1.8}, "Sn 5p": {"electrons_per_atom": 2.7, "centre_eV": -3.05, "lower_mark_eV": -7.0, "upper_mark_eV": -0.6}}, "states_at_the_fermi_level_per_eV_per_atom": 0.42, "mean_states_per_eV_per_atom_in_ranges_from_the_fermi_level": {"−1.5 to 0 eV": 0.41, "−0.3 to 0 eV": 0.42, "0 to 0.3 eV": 0.43, "0 to 1.5 eV": 0.45}, "shares_at_the_fermi_level_percent": {"In 5p": 35, "Sn 5p": 29, "In 5s": 15, "Sn 5s": 6, "the rest": 15}, "states_at_the_fermi_level_per_eV_per_atom_of_its_element": {"In 5s": 0.14, "In 5p": 0.34, "Sn 5s": 0.089, "Sn 5p": 0.43}}, "structure": {"cell": {"a": 5.638, "b": 5.598, "c": 5.788, "alpha": 101.46, "beta": 99.51, "gamma": 98.37}, "sites": [["Mg", "2i", 0.4272, 0.8455, 0.7167], ["In", "1a", 0, 0, 0], ["In", "2i", 0.1361, 0.279, 0.557], ["Sn", "2i", 0.3079, 0.5967, 0.1536]], "relaxed_in": "r²SCAN", "starting_structure": "a calculated one from the Alexandria database"}, "ground_state": {"method": "r²SCAN", "program": "our DFT code", "energy_above_hull_meV_per_atom": 100, "magnetic_order": "none"}, "notes_on_the_results": {"notes": ["Within 1.5 eV of the Fermi level the density of states, per eV and atom and averaged over about 0.1 eV, is highest (0.48) at the upper end of that range. Within 1.5 eV of the Fermi level it is lowest (0.37) at −0.75 eV."]}, "run_times": {"this_property": ["Our DFT code, r²SCAN single point with density of states (7 atoms, 7×7×7 k-mesh, 12×12×12 k-mesh for the density of states): 47 s on 16 vCPUs (AMD EPYC)."]}}